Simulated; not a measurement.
{"formula": "VRhPdAu", "space_group": "P4mm", "property": "Mössbauer parameters", "of": {"nucleus": "197Au"}, "method": {"name": "r²SCAN", "program": "dft", "known_error": "Those of linear gold(I) were 11 to 38% too small, and those of square-planar gold(III) up to 1.9 mm/s off, most of all where the measured one is near zero. These runs use the DFT code's usual PAW data, as the ground state did."}, "notes": ["The hyperfine field rests on the calculated magnetic order, leaves out its orbital and dipolar parts, which can be as large, and isn't given as a value. It has hardly been tested at this nucleus, and may be several times off.", "Spin–orbit coupling is left out, which can move the gradients at and beside Au. In our tests it moved some heavy elements' by next to nothing, and Bi's in Bi₂Se₃ by over half.", "The gradients are those of the magnetic state, whose order, uneven filling of the orbitals or slight distortion can give a site a gradient or an asymmetry that the structure's symmetry forbids.", "The remaining notes are on the crystal's structure and ground state.", "r²SCAN can give a metal moments that are too large, or that the real one lacks, and can choose the wrong order."], "caution": "The crystal's structure or ground state is in some doubt; see the notes after the results.", "values": {"sites": {"Au": {"isomer_shift_mm_per_s": null, "quadrupole_splitting_mm_per_s": 0.49, "Vzz_1e21_V_per_m2": 4.66, "asymmetry": 0, "Vzz_axis": "along c", "contact_hyperfine_field_T": null}}}, "structure": {"cell": {"a": 2.794, "c": 7.676}, "sites": [["V", "1a", 0, 0, 0], ["Rh", "1b", 0.5, 0.5, 0.2061], ["Pd", "1b", 0.5, 0.5, 0.7611], ["Au", "1a", 0, 0, 0.4851]], "relaxed_in": "r²SCAN", "starting_structure": "a calculated one from the Alexandria database"}, "ground_state": {"method": "r²SCAN", "program": "dft", "energy_above_hull_meV_per_atom": 48, "magnetic_order": "antiferromagnetic", "kind_of_order_is_decided_in_this_method": false}, "notes_on_the_results": {"notes": ["The parameters are for atoms at rest. Velocities are for the γ ray of 77.3 keV. The splitting has the sign of eQVzz, for the ground level's tabulated quadrupole moment Q of +547 mb (Stone, IAEA, INDC(NDS)-0833, 2021).", "At Au the isomer shift comes out as +1.04 mm/s.", "At Au the calculation gives a contact hyperfine field of size 2.8 T.", "By Löwdin's projections in the DFT code, Au's d orbitals hold 9.72 electrons, and dxy + dx²−y² − (dxz + dyz)/2 − dz² is 0.00, with z along the axis of Vzz. These counts move charge from anions to cations, so they compare only between sites with like neighbours, and to about 0.03 electron. A positive imbalance makes Vzz more positive, but uneven p orbitals, which aren't counted, often outweigh it.", "The isomer shift is against a source in Pt, from the density at the nucleus by a straight line that is fitted to the measured shifts of 12 sites. It misses those by nearly a fifth of their range, so the shift isn't given as a value.", "The remaining notes are on the crystal's structure and ground state.", "The magnetic order is undecided, since the lowest states are too close to rank with confidence."]}, "run_times": {"this_property": ["r²SCAN single point with electric field gradients (8 atoms, 3,528 k-points, spin-polarised): 47 s on 16 vCPUs (Intel Xeon).", "r²SCAN single point with electric field gradients on a coarser k-mesh as a check (8 atoms, 1,536 k-points, spin-polarised): 2.9 min on 4 vCPUs (Intel Xeon).", "r²SCAN single point (8 atoms, 1,728 k-points, spin-polarised): 67 s on 16 vCPUs (AMD EPYC).", "Together these used 42 vCPU-minutes."]}}